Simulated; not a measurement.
{"film": "Mo", "face": "Mo(321)", "precursor": "Mo(N(CH3)2)4", "co_reactants": ["CH3OH"], "about": "A calculated cycle of thermal atomic layer deposition (ALD), in growth on one face of the film itself, so it says nothing of nucleation on another material. Its values are calculated, and use a measurement only where they say so. The precursor and the process may never have been tried, and volatility wasn't calculated. * marks an adsorbed species, (g) a gas and (s) a solid. Formulas show which atoms are joined, and no multiple bonds.", "caveat": "In rev-vdW-DF2's tests of this slab with Cl, CO and an adatom, a finer k-mesh than the energies' moved an energy of adsorption by up to 0.02 eV (0.9%), a wider cell (where the site was the same) by 0.010 eV (0.5%), and more held layers by 0.007 eV (0.4%), where the percentages are of those energies' mean size.", "series": ["Thermal ALD on Mo(321) with CH3OH, in which the metal's precursor changes", "Thermal ALD on Mo(321) from Mo(N(CH3)2)4, in which the co-reactant changes", "Thermal ALD from Mo(N(CH3)2)4 and CH3OH, in which the film or its face changes"], "conditions": "Mo(N(CH3)2)4 at 10 Pa for 2 s, then CH3OH at 100 Pa for 10 s, each followed by 5 s in vacuum.", "method": {"slab": "The slab was cut from the crystal at rev-vdW-DF2's lattice (a = 3.149 Å), and is 8.2 Å thick, with its lowest 45% of atoms held. It has narrow (110) terraces, between close-packed steps.", "dft": "Plane-wave PAW DFT in our DFT code. Each adsorbed fragment and each step was calculated alone on a slab about 11 to 14 Å wide. Learned potentials proposed poses and paths, and rev-vdW-DF2 gave the structures and the adsorbates' harmonic vibrations. r²SCAN+rVV10, optB88-vdW and RPBE are single points on those. optB88-vdW is close kin to rev-vdW-DF2, so their agreement shows little. RPBE has no dispersion, and can leave a molecule unbound on those structures, which acts as a false barrier to its landing, so its kinetics means little for bulky precursors.", "network": "The steps were listed by rule: the loss of each ligand, the scissions of small fragments, chosen transfers of H and of ligands, and the ways to volatile products. A step outside that list may be faster. A metal complex or silane that any of our cycles doses is taken only in the pose in which it lands, even where a step makes it on the face. Some have a form that is lower by 0.2 to about 2 eV, so such a step can be far too slow. A larger ligand breaks down only by the one or two routes that a rough search with the learned potential PET-MAD found easiest, and takes H in one order. That choice matters: for one Ru precursor, adding other cycles' carbon fragments cut the growth 7 to 600 times, and the precursor's own deposition thousands of times.", "rates": "Harmonic transition-state theory, on the adsorbates' own modes less a saddle's lowest, with those under 50 cm⁻¹ raised to that, and ideal gases with their full entropy. There's no tunnelling, and equivalent paths count once. Diffusion and a molecule's landing in its adsorbed state are assumed to have no barrier. An atom joins or leaves a solid, with no barrier, as a bare adatom. On a flat face a lone one usually lies well above the solid, so the last ligand may leave more easily at a real step or island. A metal atom can also do so with one of the face's O, as at a kink, and in a further run with one halogen. Either can give etching, which may or may not be real. Where DFT's layers of a compound film's own elements, or of Al or Zn, gather into islands, atoms also pass straight between those and the solids, which can speed etching as well as growth, though a step's values are a lone adatom's. Other atoms first have to leave theirs.", "simulation": "Our own mean-field rate equations, with 15 sites a nm² and nothing fitted to measurements, ran from the clean face for up to 100 cycles. Residues can go on building up for thousands, so even a growth that isn't marked as still changing may later fall, or stop. By-products never return, one with a metal, Si or B but no C or H leaves no faster than its vapour pressure in that functional allows (where it isn't also a reactant, and the calculated solids and 100 Pa of O2 can make it up; RPBE's is often many powers of ten above the others', and can give false etching), and the face keeps its structure. In a cycle, residues stay on top and block the face, and a solid that their chemical potentials favour is only noted. The precursor was also run by itself, on the steps that all its cycles on this face share, and once more with its metal's carbides, nitrides, oxides and phosphides free to grow and one atomic layer of the film within reach. Any carbon of its own can also become graphite, with no barrier, in a third such run, and in no other. In those three its own O, and its N except on a nitride, are crowded as its other fragments are. No other solid has a surface of its own, so the model can miss the growth of an oxide that ends a real window. The cycles ended sooner only where they repeated exactly, or were very slow to integrate. Any others are marked as still changing if their deposit varied by over 5% plus 0.005 atoms a nm² in the last 30, unless they swing. A swing's mean can depend on the time steps. Bare foreign adatoms that are under 1e-20 a site name no solid, unless the face also holds islands of them, or bare carbon chains.", "crowding": "A fragment's binding weakens as in DFT's layers of it, or of one with the same two or more atoms other than H, and steeply beyond the densest, which a small cell can make too sharp for a large ligand. Any other, and NH3, is raised by the layer's spreading pressure times its van der Waals footprint, and if it's volatile by at most its binding. Any attraction in DFT's layers is left out, unless single atoms gather into islands. A gas with a calculated vapour pressure counts as volatile above 1e-4 Pa, a sharp switch that can itself start or stop the growth. Only this cycle's own layers lend their curves, so another cycle on this face may crowd the same fragment differently. A molecule that may lie on top of the layer takes almost no room, so one that evaporates slowly can pile up past a layer. A metal complex's saddle is raised as its reactants are, and any other by the mean of its two sides. There are no hydrogen bonds between unlike species, so NH3 and H2O are hindered too much. In 5678 of our rev-vdW-DF2 calculations of a fragment or a saddle in a layer of another, made after this rule was chosen, the mean rise was 0.52 eV, and 0.80 eV by this rule, whose mean error was 0.50 eV (77% of the rises' mean size). 40% of those layers were of O, CO, Cl or F, and 75% on pure metals. A full layer can jam, since a step's products need their whole size in it, which can give a false lack of growth. Growth can be very sensitive to those sizes: making one residue 7% smaller cut one cycle's a hundredfold, and giving fragments that differ only in H their own sizes, in place of one, moved some onsets by over 200 K, in several functionals alike. The model also assumes that H crowds only H, that bare metal atoms crowd only each other, that a co-reactant's own O, N, halogen, Si, B, Al or Zn species crowd only each other (but for O beside a halide or oxide precursor), and that all the rest crowd each other. In DFT's layers those groups do crowd each other. The assumption stands in for a real layer's defects and for reactions on top of it, so the groups' amounts can add up to more than a real face holds. One further run has a single group. Where a layer was calculated in two cells, and its lone fragment binds more strongly in the wider one than in the narrower, that gain is left out, as is any smaller repulsion."}, "checks_against_measurements": ["This model missed our pass mark against published processes (70% of each outcome right, and temperatures within 50 K, better than guessing their median and 75% in order). So did an earlier version, whose cases guided its changes. It ran at its own doses, on flat faces, and is fitted to no case, but wasn't built blind to any. Growth counted, self-limited or not, at any temperature that the paper tried, unless one foreign solid stayed favoured. The figures are rev-vdW-DF2's. Its new cases are too few for a pass. Of 6 processes that grew the metal, it grew it in 3, but all of those are just old cases with one more dose. In 6 that grew an oxide or a nitride, it grew no metal, but nothing else either. For 7 precursors, its temperatures of decomposition were a mean 219 K from the published ones (42% of the absolute temperature; +162 K with its sign), or 120 K (23%; +40 K) if their carbon can become graphite, against 85 K for guessing their median. Many of the published ones are only upper bounds, and one is disputed. On the old cases, which are no test of the changes, it grew the metal in 19 of the 24 that did (RPBE in 4, and rev-vdW-DF2 in 2 if every adsorbate crowds every other), and wrongly in 3 of the 11 that didn't. It was off by 78 K (16%; +58 K) in 18 lowest reported temperatures of growth, against 47 K for guessing, and by 267 K (50%; +255 K) in 8 of decomposition, or 126 K (24%; +37 K) with graphite, against 86 K. Temperatures outside 50 to 650 °C count as those ends, and without graphite 9 of the 15 precursors didn't decompose below 650 °C. Most of the processes that grew the metal burn the ligands of Ru, Rh or Ir, and none confirms the model's growth from a chloride, or of a silicide or an aluminide.", "Against the tabulated enthalpies of 26 whole reactions of 12 precursors (halides, carbonyls and RuO₄), for each molecule of precursor, the mean absolute error was 1.57 eV (47% of the mean size) in rev-vdW-DF2, 1.59 (47%) in r²SCAN+rVV10, 1.94 (57%) in optB88-vdW and 1.76 (52%) in RPBE. Every one was too far uphill in every method, so the methods' spread doesn't show this error. VASP repeated three of them in all but RPBE, and was a further 0.05 to 0.36 eV uphill (2% to 13% of the error). In rev-vdW-DF2, 93 differences between them of over 0.3 eV (5.1 on average) were 15% off, and 95% had the right sign. So rev-vdW-DF2 missed our pass mark (0.5 eV and 15%). For 3 that burn two precursors' ligands, the mean absolute error was 5.53 eV (8.9% of the mean size) in rev-vdW-DF2, 4.46 (7.1%) in r²SCAN+rVV10, 5.67 (9.1%) in optB88-vdW and 4.88 (7.8%) in RPBE. So rev-vdW-DF2 missed our pass mark (the same).", "Against 15 barriers of small molecules on Ru, Rh, Ir and NiAl, derived from measurements (three are those of functionals that match molecular beams, one of them RPBE), the mean absolute error was 0.41 eV (46% of the mean size) in rev-vdW-DF2, 0.50 (55%) in r²SCAN+rVV10, 0.35 (39%) in optB88-vdW and 0.16 (18%) in RPBE. On average rev-vdW-DF2 put the 7 from the gas 0.56 eV (77%) too low, the 5 splittings on the surface 0.29 eV (31%) too low and the 3 recombinations 0.28 eV (22%) too high. In rev-vdW-DF2, 29 differences between them of over 0.2 eV (0.87 on average) were 58% off, and 86% had the right sign. So rev-vdW-DF2 missed our pass mark (0.2 eV and 25%, with differences under 50% off and 85% right in sign). RPBE met it. Trends between faces are barely tested. No measured case had a halogen, a precursor or a large ligand, or was on Mo or a silicide.", "Against 9 binding energies of H, O and small molecules on Ru, Rh and Ir, derived from measurements, the mean absolute error was 0.33 eV (29% of the mean size) in rev-vdW-DF2, 0.49 (43%) in r²SCAN+rVV10, 0.33 (29%) in optB88-vdW and 0.29 (25%) in RPBE. In rev-vdW-DF2, all of them were too strong. RPBE's error is mostly that of NH₃ and two alkanes, which it binds too weakly or not at all. In rev-vdW-DF2, 7 differences between them of over 0.2 eV (0.61 on average) were 25% off, and 100% had the right sign. So rev-vdW-DF2 missed our pass mark (0.2 eV and 25%, with differences under 50% off and 85% right in sign). Trends between faces are barely tested. No measured case had a halogen, a precursor or a large ligand, or was on Mo or a compound."], "this_network": {"fragments": 63, "steps": {"with a saddle": 105, "with no saddle on their lowest proposed path": 4, "with an estimated top": 1}, "layers": 17}, "how_steps_are_given": "Each functional's list is the reaction energy and the barrier (electronic, in eV), and log10 of the rate constant per second at 200, 300 and 400 °C. All are for the bare face, and count from reactants that lie apart, so crowding changes them. A rate is the constant times each reactant's coverage, and a landing's is for one site at its dose's pressure. The bonds and the prefactor are rev-vdW-DF2's, and the prefactor goes with the electronic barrier at 300 °C. The lists of fastest steps rank only scissions, chosen transfers and desorption, and not additions or most other reverse steps, which may be faster.", "cycle": {"simulation": "rev-vdW-DF2's at 400 °C", "outcome": "no growth of Mo, with solid C favoured", "route": "A closed route for one unit of film, which doesn't run at any useful rate. It's pieced together from the commonest steps in any of that simulation's cycles, with a preference for taking up a co-reactant and for ordinary by-products.", "net": {"reaction": "Mo(N(CH3)2)4(g) + 7/4 CH3OH(g) → Mo(s) + HN(CH3)2(g) + 7/4 CO(g) + 3/2 N2(g) + 6 CH4(g)", "electronic energy, and free energy at 200, 300 and 400 °C with each gas at 1 bar, in eV": {"rev-vdW-DF2": [-2.02, -7.61, -8.64, -9.66], "r²SCAN+rVV10": [-2.01, -7.59, -8.63, -9.65], "optB88-vdW": [-2.04, -7.63, -8.66, -9.68], "RPBE": [-3.82, -9.41, -10.44, -11.47]}, "agreement": "The functionals agree on the sign at 300 °C, where they differ by up to 1.81 eV, or 20% of its mean size.", "by_other_methods": {"about": "Enthalpy at 298 K, partly from measurement. The gases and the solid's free atoms are in each method, in Gaussians, with rev-vdW-DF2's vibrations. The atoms condense by their elements' measured enthalpies of sublimation (CRC Handbook, 2000), and a compound forms from its elements in rev-vdW-DF2. It has no spin–orbit coupling, whose lowering of a heavy atom would put deposition further downhill. No rate or simulation uses it. Against the tabulated enthalpies of 12 reductions of gaseous halides and oxides by H₂, the mean absolute error was 0.46 eV (20% of the mean size) in ωB97M-V, 0.55 (23%) in ωB97M(2) and 0.35 (15%) in CCSD(T). So ωB97M-V missed our pass mark (0.5 eV and 15%). On the 26 reactions by which the slabs' methods were checked, the mean absolute error was 0.72 eV (21% of the mean size) in ωB97M-V, 0.85 (25%) in ωB97M(2) and 0.32 (9.4%) in CCSD(T). On the 3 that burn ligands, the mean absolute error was 1.68 eV (2.7% of the mean size) in ωB97M-V, 1.68 (2.7%) in ωB97M(2) and 0.32 (2.1%) in CCSD(T) (on the 1 that gave a value). No scored case had Rh or Ir.", "enthalpy_at_25_°C_eV": {"CCSD(T)": -4.56, "ωB97M-V": -4.5, "ωB97M(2)": -4.36}}}, "doses": [{"dose": "Mo(N(CH3)2)4", "sum": "Mo(N(CH3)2)4(g) → Mo(s) + HN(CH3)2(g) + 3/2 N2(g) + 3 C2* + 17 H*", "steps": [{"step": "Mo(N(CH3)2)4(g) → Mo(N(CH3)2)4*", "rev-vdW-DF2": [-4.31, 0.0, 3.7, 3.6, 3.6], "r²SCAN+rVV10": [-4.8, 0.0, 3.7, 3.6, 3.6], "optB88-vdW": [-4.26, 0.0, 3.7, 3.6, 3.6], "RPBE": [-0.95, 0.0, 3.7, 2.9, 1.7]}, {"step": "Mo(N(CH3)2)3* → Mo(N(CH3)2)2* + N(CH3)2*", "rev-vdW-DF2": [-1.23, 0.03, 12.6, 12.7, 12.7], "r²SCAN+rVV10": [-1.22, 0.02, 12.6, 12.7, 12.7], "optB88-vdW": [-1.25, 0.02, 12.7, 12.7, 12.7], "RPBE": [-1.6, 0.0, 13.0, 13.1, 13.1], "bonds_at_the_saddle": "Mo–N 2.71 Å", "log10_prefactor": 12.9}, {"step": "Mo(N(CH3)2)2* → Mo(N(CH3)2)* + N(CH3)2*", "rev-vdW-DF2": [-0.42, 0.38, 8.5, 9.2, 9.7], "r²SCAN+rVV10": [-0.48, 0.39, 8.4, 9.2, 9.7], "optB88-vdW": [-0.43, 0.37, 8.6, 9.3, 9.8], "RPBE": [-0.8, 0.37, 8.6, 9.3, 9.8], "bonds_at_the_saddle": "Mo–N 2.56 Å", "log10_prefactor": 12.6}, {"step": "Mo(N(CH3)2)* → Mo* + N(CH3)2*", "rev-vdW-DF2": [-0.37, 0.35, 9.1, 9.7, 10.2], "r²SCAN+rVV10": [-0.36, 0.35, 9.0, 9.7, 10.1], "optB88-vdW": [-0.38, 0.35, 9.0, 9.7, 10.2], "RPBE": [-0.37, 0.43, 8.3, 9.0, 9.6], "bonds_at_the_saddle": "Mo–N 2.53 Å", "log10_prefactor": 12.8}, {"step": "N(CH3)2* → CH3NCH2* + H*", "times": "3", "rev-vdW-DF2": [-0.34, 0.49, 8.8, 9.5, 10.0], "r²SCAN+rVV10": [-0.45, 0.48, 9.0, 9.6, 10.1], "optB88-vdW": [-0.24, 0.56, 8.0, 8.9, 9.5], "RPBE": [-0.16, 0.57, 7.9, 8.8, 9.4], "bonds_at_the_saddle": "C–H 1.56 Å", "log10_prefactor": 13.8}, {"step": "CH3NCH2* → CH3NCH* + H*", "times": "3", "rev-vdW-DF2": [-0.47, 0.46, 9.3, 10.0, 10.5], "r²SCAN+rVV10": [-0.57, 0.52, 8.7, 9.5, 10.1], "optB88-vdW": [-0.45, 0.49, 9.1, 9.8, 10.3], "RPBE": [-0.41, 0.46, 9.4, 10.1, 10.6], "bonds_at_the_saddle": "C–H 1.51 Å", "log10_prefactor": 14.1}, {"step": "CH3NCH* → CH3NC* + H*", "times": "3", "rev-vdW-DF2": [-0.43, 0.51, 9.2, 9.9, 10.5], "r²SCAN+rVV10": [-0.47, 0.58, 8.6, 9.4, 10.0], "optB88-vdW": [-0.44, 0.56, 8.7, 9.5, 10.1], "RPBE": [-0.43, 0.58, 8.5, 9.3, 10.0], "bonds_at_the_saddle": "C–H 1.48 Å", "log10_prefactor": 14.4}, {"step": "CH3NC* → CH3N* + C*", "times": "3", "rev-vdW-DF2": [-0.62, 0.8, 4.9, 6.3, 7.3], "r²SCAN+rVV10": [-0.72, 0.84, 4.5, 6.0, 7.1], "optB88-vdW": [-0.63, 0.8, 4.9, 6.3, 7.3], "RPBE": [-0.6, 0.84, 4.5, 6.0, 7.1], "bonds_at_the_saddle": "C–N 1.98 Å", "log10_prefactor": 13.4}, {"step": "CH3N* → CH2N* + H*", "times": "3", "rev-vdW-DF2": [-0.59, 0.46, 8.6, 9.2, 9.7], "r²SCAN+rVV10": [-0.7, 0.48, 8.4, 9.1, 9.5], "optB88-vdW": [-0.48, 0.54, 7.8, 8.5, 9.1], "RPBE": [-0.28, 0.62, 6.9, 7.8, 8.4], "bonds_at_the_saddle": "C–H 1.59 Å", "log10_prefactor": 13.3}, {"step": "CH2N* → HCN* + H*", "times": "3", "rev-vdW-DF2": [-0.39, 0.65, 7.8, 8.8, 9.5], "r²SCAN+rVV10": [-0.5, 0.7, 7.2, 8.3, 9.1], "optB88-vdW": [-0.4, 0.72, 7.1, 8.2, 9.0], "RPBE": [-0.55, 0.71, 7.2, 8.3, 9.1], "bonds_at_the_saddle": "C–H 1.57 Å", "log10_prefactor": 14.5}, {"step": "HCN* → CN* + H*", "times": "3", "rev-vdW-DF2": [-0.42, 0.55, 9.0, 9.8, 10.3], "r²SCAN+rVV10": [-0.51, 0.55, 9.0, 9.8, 10.3], "optB88-vdW": [-0.43, 0.61, 8.3, 9.2, 9.9], "RPBE": [-0.35, 0.68, 7.5, 8.6, 9.3], "bonds_at_the_saddle": "C–H 1.46 Å", "log10_prefactor": 14.6}, {"step": "Mo(N(CH3)2)4* + H* → Mo(N(CH3)2)3* + HN(CH3)2*", "note": "Its top isn't a converged saddle, but is held where a learned potential's was.", "rev-vdW-DF2": [-1.05, 0.9, 3.3, 5.0, 6.2], "r²SCAN+rVV10": [-1.07, 1.05, 1.8, 3.8, 5.2], "optB88-vdW": [-0.99, 0.86, 3.8, 5.4, 6.6], "RPBE": [-1.29, 0.81, 4.3, 5.8, 6.9], "log10_prefactor": 13.0}, {"step": "HN(CH3)2* → HN(CH3)2(g)", "rev-vdW-DF2": [1.43, 1.43, 2.2, 4.6, 6.3], "r²SCAN+rVV10": [1.57, 1.57, 0.6, 3.3, 5.2], "optB88-vdW": [1.47, 1.47, 1.7, 4.2, 6.0], "RPBE": [0.7, 0.7, 9.9, 11.0, 11.7], "log10_prefactor": 17.2}, {"step": "CN* → C* + N*", "times": "3", "rev-vdW-DF2": [-0.22, 1.1, 1.3, 3.3, 4.7], "r²SCAN+rVV10": [-0.23, 1.22, 0.1, 2.3, 3.9], "optB88-vdW": [-0.23, 1.1, 1.4, 3.4, 4.8], "RPBE": [-0.24, 1.14, 1.0, 3.0, 4.5], "bonds_at_the_saddle": "C–N 2.05 Å", "log10_prefactor": 13.0}, {"step": "2 C* → C2*", "times": "3", "rev-vdW-DF2": [-0.3, 1.32, -0.6, 1.9, 3.6], "r²SCAN+rVV10": [-0.34, 1.4, -1.5, 1.1, 3.0], "optB88-vdW": [-0.32, 1.34, -0.8, 1.7, 3.5], "RPBE": [-0.36, 1.28, -0.1, 2.2, 3.9], "bonds_at_the_saddle": "C–C 1.97 Å", "log10_prefactor": 13.5}, {"step": "2 N* → N2*", "times": "3/2", "rev-vdW-DF2": [1.49, 1.7, -5.1, -2.0, 0.3], "r²SCAN+rVV10": [1.68, 1.91, -7.3, -3.8, -1.3], "optB88-vdW": [1.53, 1.74, -5.5, -2.3, 0.0], "RPBE": [1.61, 1.84, -6.6, -3.2, -0.8], "bonds_at_the_saddle": "N–N 1.72 Å", "log10_prefactor": 13.0}, {"step": "N2* → N2(g)", "times": "3/2", "rev-vdW-DF2": [1.91, 1.91, -3.3, 0.2, 2.6], "r²SCAN+rVV10": [2.03, 2.03, -4.6, -0.9, 1.7], "optB88-vdW": [1.79, 1.79, -2.1, 1.2, 3.5], "RPBE": [0.99, 0.99, 6.4, 8.2, 9.5], "log10_prefactor": 17.0}, {"step": "Mo* → Mo(s)", "reaction_energy_eV": {"rev-vdW-DF2": -0.52, "r²SCAN+rVV10": -0.58, "optB88-vdW": -0.5, "RPBE": -0.5}}]}, {"dose": "CH3OH", "sum": "7/4 CH3OH(g) + 3 C2* + 17 H* → 7/4 CO(g) + 6 CH4(g)", "steps": [{"step": "CH3OH(g) → CH3OH*", "times": "7/4", "rev-vdW-DF2": [-1.04, 0.0, 5.2, 5.1, 5.1], "r²SCAN+rVV10": [-1.2, 0.0, 5.2, 5.1, 5.1], "optB88-vdW": [-1.05, 0.0, 5.2, 5.1, 5.1], "RPBE": [-0.45, 0.0, 5.2, 5.1, 5.1]}, {"step": "CH3OH* → CH3* + OH*", "times": "7/4", "rev-vdW-DF2": [-2.3, 0.79, 6.3, 7.7, 8.6], "r²SCAN+rVV10": [-2.55, 0.77, 6.6, 7.8, 8.8], "optB88-vdW": [-2.31, 0.72, 7.0, 8.2, 9.1], "RPBE": [-2.26, 0.74, 6.8, 8.1, 9.0], "bonds_at_the_saddle": "C–O 2.04 Å", "log10_prefactor": 14.6}, {"step": "C2* → 2 C*", "times": "3", "rev-vdW-DF2": [0.3, 1.63, -3.6, -0.7, 1.4], "r²SCAN+rVV10": [0.34, 1.74, -4.8, -1.6, 0.6], "optB88-vdW": [0.32, 1.66, -3.9, -0.9, 1.2], "RPBE": [0.36, 1.64, -3.7, -0.7, 1.4], "bonds_at_the_saddle": "C–C 1.97 Å", "log10_prefactor": 13.6}, {"step": "OH* → H* + O*", "times": "7/4", "rev-vdW-DF2": [-0.78, 0.82, 5.7, 7.0, 7.9], "r²SCAN+rVV10": [-0.85, 0.89, 4.9, 6.3, 7.3], "optB88-vdW": [-0.78, 0.89, 5.0, 6.4, 7.3], "RPBE": [-0.66, 1.02, 3.6, 5.2, 6.3], "bonds_at_the_saddle": "O–H 1.29 Å", "log10_prefactor": 14.1}, {"step": "C* + H* → CH*", "times": "17/4", "rev-vdW-DF2": [0.18, 0.94, 3.4, 5.2, 6.4], "r²SCAN+rVV10": [0.26, 1.04, 2.5, 4.4, 5.7], "optB88-vdW": [0.19, 0.99, 3.0, 4.8, 6.1], "RPBE": [0.2, 0.96, 3.2, 5.0, 6.2], "bonds_at_the_saddle": "C–H 1.55 Å", "log10_prefactor": 13.5}, {"step": "CH* + H* → CH2*", "times": "17/4", "rev-vdW-DF2": [0.69, 1.02, 2.3, 4.2, 5.5], "r²SCAN+rVV10": [0.7, 1.11, 1.3, 3.4, 4.8], "optB88-vdW": [0.67, 1.08, 1.6, 3.6, 5.0], "RPBE": [0.59, 1.07, 1.8, 3.8, 5.1], "bonds_at_the_saddle": "C–H 1.46 Å", "log10_prefactor": 13.1}, {"step": "CH2* + H* → CH3*", "times": "17/4", "rev-vdW-DF2": [0.08, 0.79, 4.4, 5.8, 6.9], "r²SCAN+rVV10": [0.16, 0.91, 3.1, 4.8, 6.0], "optB88-vdW": [0.02, 0.84, 3.8, 5.3, 6.5], "RPBE": [-0.04, 0.9, 3.2, 4.8, 6.0], "bonds_at_the_saddle": "C–H 1.53 Å", "log10_prefactor": 12.7}, {"step": "CH3* + H* → CH4*", "times": "6", "rev-vdW-DF2": [0.89, 1.42, -2.2, 0.5, 2.3], "r²SCAN+rVV10": [1.04, 1.53, -3.4, -0.5, 1.5], "optB88-vdW": [0.86, 1.47, -2.8, 0.0, 1.9], "RPBE": [0.77, 1.44, -2.4, 0.3, 2.2], "bonds_at_the_saddle": "C–H 1.43 Å", "log10_prefactor": 12.9}, {"step": "CH4* → CH4(g)", "times": "6", "rev-vdW-DF2": [0.23, 0.23, 11.7, 12.0, 12.2], "r²SCAN+rVV10": [0.34, 0.34, 10.6, 11.1, 11.4], "optB88-vdW": [0.25, 0.25, 11.6, 11.9, 12.1], "RPBE": [-0.11, 0.0, 13.0, 13.1, 13.1], "log10_prefactor": 14.1}, {"step": "C* + O* → CO*", "times": "7/4", "rev-vdW-DF2": [1.35, 1.9, -6.9, -3.4, -0.9], "r²SCAN+rVV10": [1.5, 2.06, -8.6, -4.8, -2.1], "optB88-vdW": [1.36, 1.9, -6.9, -3.4, -0.9], "RPBE": [1.21, 1.83, -6.2, -2.8, -0.4], "bonds_at_the_saddle": "C–O 1.81 Å", "log10_prefactor": 13.3}, {"step": "CO* → CO(g)", "times": "7/4", "rev-vdW-DF2": [2.23, 2.23, -7.3, -3.2, -0.4], "r²SCAN+rVV10": [2.42, 2.42, -9.3, -4.9, -1.8], "optB88-vdW": [2.12, 2.12, -6.1, -2.3, 0.4], "RPBE": [1.59, 1.59, -0.5, 2.4, 4.4], "log10_prefactor": 16.4}]}]}, "competing_reactions": {"fastest_steps_of_each_reactant_and_ligand": {"Mo(N(CH3)2)4*": [{"step": "Mo(N(CH3)2)4* → Mo(N(CH3)2)3* + N(CH3)2*", "note": "Its lowest proposed path had no saddle. Any further barrier is the height of a pose on that path over the lowest one.", "rev-vdW-DF2": [-2.25, 0.08, 11.8, 12.0, 12.0], "r²SCAN+rVV10": [-2.41, 0.04, 12.2, 12.3, 12.3], "optB88-vdW": [-2.2, 0.1, 11.6, 11.8, 11.9], "RPBE": [-2.38, 0.15, 11.1, 11.4, 11.5], "log10_prefactor": 12.7}, {"step": "Mo(N(CH3)2)4* → Mo(CH3NCH2)(N(CH3)2)3* + H*", "rev-vdW-DF2": [-0.79, 0.48, 9.2, 9.8, 10.4], "r²SCAN+rVV10": [-0.91, 0.54, 8.6, 9.4, 10.0], "optB88-vdW": [-0.81, 0.52, 8.8, 9.5, 10.1], "RPBE": [-1.17, 0.57, 8.2, 9.1, 9.7], "bonds_at_the_saddle": "C–H 1.45 Å", "log10_prefactor": 14.1}, {"step": "Mo(N(CH3)2)4* + H* → Mo(N(CH3)2)3* + HN(CH3)2*", "values": "as above"}, {"step": "Mo(N(CH3)2)4* → Mo(N(CH3)2)4(g)", "rev-vdW-DF2": [4.31, 4.31, -23.7, -15.8, -10.2], "r²SCAN+rVV10": [4.8, 4.8, -28.9, -20.0, -13.8], "optB88-vdW": [4.26, 4.26, -23.2, -15.3, -9.8], "RPBE": [0.95, 0.95, 12.1, 13.1, 13.1], "log10_prefactor": 22.2}], "CH3OH*": [{"step": "CH3OH* → CH3O* + H*", "rev-vdW-DF2": [-1.73, 0.3, 11.7, 11.9, 12.1], "r²SCAN+rVV10": [-1.87, 0.37, 11.0, 11.3, 11.6], "optB88-vdW": [-1.78, 0.32, 11.5, 11.8, 12.0], "RPBE": [-1.7, 0.43, 10.3, 10.8, 11.2], "bonds_at_the_saddle": "O–H 1.30 Å", "log10_prefactor": 14.6}, {"step": "N(CH3)2* + CH3OH* → HN(CH3)2* + CH3O*", "rev-vdW-DF2": [-0.52, 0.52, 7.2, 8.1, 8.8], "r²SCAN+rVV10": [-0.53, 0.57, 6.6, 7.7, 8.4], "optB88-vdW": [-0.57, 0.47, 7.7, 8.6, 9.2], "RPBE": [-0.6, 0.45, 7.9, 8.7, 9.3], "bonds_at_the_saddle": "O–H 1.01 Å, N–H 1.91 Å", "log10_prefactor": 12.7}, {"step": "CH3OH* → CH3* + OH*", "values": "as above"}, {"step": "CH3OH* → CH3OH(g)", "rev-vdW-DF2": [1.04, 1.04, 5.8, 7.6, 8.8], "r²SCAN+rVV10": [1.2, 1.2, 4.1, 6.2, 7.6], "optB88-vdW": [1.05, 1.05, 5.7, 7.5, 8.7], "RPBE": [0.45, 0.45, 12.0, 12.7, 13.1], "log10_prefactor": 16.7}], "N(CH3)2*": [{"step": "N(CH3)2* → CH3NCH2* + H*", "values": "as above"}, {"step": "N(CH3)2* + CH3OH* → HN(CH3)2* + CH3O*", "values": "as above"}]}, "the_precursor_alone": {"about": "One dose and purge of the precursor on the clean face at 400 °C, in rev-vdW-DF2's simulation.", "gases_given_off_less_taken_up_per_nm2": {"H2(g)": 13, "N2(g)": 1.8, "Mo(N(CH3)2)4(g)": -1.1, "CH3NCH2(g)": 0.16}, "left_on_each_nm2": {"C*": 6.6, "C2*": 1.0, "N*": 0.73}, "one_of_its_routes": "Mo(N(CH3)2)4(g) → Mo(s) + 12 H2(g) + 2 N2(g) + 8 C*", "steps": [{"step": "Mo(N(CH3)2)4(g) → Mo(N(CH3)2)4*", "values": "as above"}, {"step": "Mo(N(CH3)2)4* → Mo(N(CH3)2)3* + N(CH3)2*", "values": "as above"}, {"step": "Mo(N(CH3)2)3* → Mo(N(CH3)2)2* + N(CH3)2*", "values": "as above"}, {"step": "Mo(N(CH3)2)2* → Mo(N(CH3)2)* + N(CH3)2*", "values": "as above"}, {"step": "Mo(N(CH3)2)* → Mo* + N(CH3)2*", "values": "as above"}, {"step": "N(CH3)2* → CH3NCH2* + H*", "times": "4", "values": "as above"}, {"step": "CH3NCH2* → CH3NCH* + H*", "times": "4", "values": "as above"}, {"step": "CH3NCH* → CH3NC* + H*", "times": "4", "values": "as above"}, {"step": "CH3NC* → CH3N* + C*", "times": "4", "values": "as above"}, {"step": "CH3N* → CH2N* + H*", "times": "4", "values": "as above"}, {"step": "CH2N* → HCN* + H*", "times": "4", "values": "as above"}, {"step": "HCN* → CN* + H*", "times": "4", "values": "as above"}, {"step": "CN* → C* + N*", "times": "4", "values": "as above"}, {"step": "2 H* → H2*", "times": "12", "rev-vdW-DF2": [1.09, 1.13, 1.6, 3.8, 5.3], "r²SCAN+rVV10": [1.22, 1.23, 0.1, 2.6, 4.3], "optB88-vdW": [1.1, 1.15, 1.4, 3.6, 5.1], "RPBE": [1.1, 1.13, 1.5, 3.7, 5.2], "bonds_at_the_saddle": "H–H 1.11 Å", "log10_prefactor": 13.7}, {"step": "H2* → H2(g)", "times": "12", "rev-vdW-DF2": [0.44, 0.44, 10.3, 11.0, 11.5], "r²SCAN+rVV10": [0.57, 0.57, 8.9, 9.9, 10.5], "optB88-vdW": [0.41, 0.41, 10.6, 11.3, 11.8], "RPBE": [0.27, 0.27, 12.1, 12.5, 12.8], "log10_prefactor": 14.9}, {"step": "2 N* → N2*", "times": "2", "values": "as above"}, {"step": "N2* → N2(g)", "times": "2", "values": "as above"}, {"step": "Mo* → Mo(s)", "values": "as above"}]}, "by_thermodynamics": {"about": "Each reactant's most favourable overall reaction by itself or with the film, whatever its rate, among the calculated solids and this network's gases, by rev-vdW-DF2's free energy at 300 °C.", "Mo(N(CH3)2)4": {"reaction": "23 Mo(s) + Mo(N(CH3)2)4(g) → 8 Mo2C(s) + 4 Mo2N(s) + 12 H2(g)", "electronic energy, and free energy at 200, 300 and 400 °C with each gas at 1 bar, in eV": {"rev-vdW-DF2": [-6.61, -15.47, -16.73, -18.03], "r²SCAN+rVV10": [-4.98, -13.84, -15.09, -16.4], "optB88-vdW": [-6.14, -14.99, -16.25, -17.55], "RPBE": [-2.38, -11.24, -12.49, -13.79]}, "agreement": "The functionals agree on the sign at 300 °C, where they differ by up to 4.24 eV, or 28% of its mean size."}, "CH3OH": {"reaction": "5/2 Mo(s) + CH3OH(g) → Mo2C(s) + 1/2 MoO2(s) + 2 H2(g)", "electronic energy, and free energy at 200, 300 and 400 °C with each gas at 1 bar, in eV": {"rev-vdW-DF2": [-1.41, -2.13, -2.19, -2.26], "r²SCAN+rVV10": [-1.32, -2.03, -2.09, -2.16], "optB88-vdW": [-1.53, -2.25, -2.31, -2.38], "RPBE": [-0.63, -1.35, -1.41, -1.48]}, "agreement": "The functionals agree on the sign at 300 °C, where they differ by up to 0.90 eV, or 45% of its mean size."}}, "decomposition_in_the_gas": {"method": "Single points in Gaussian bases in our DFT code, on PBE0-D3(BJ) structures, for the single steps that a search with the learned potential OrbMol-v2 found likeliest. Saddles have transition-state theory's rates, and bonds that break without one a ceiling, from rejoining at every collision. The rates are for 10 Pa of the vapour in 100 Pa of N2, and are forward ones alone, so less is lost where the products rejoin. Surfaces, chains and routes of several steps aren't counted, and can be far faster. Against 5 measured rates of silanes' and aluminium alkyls' eliminations at high pressure, the rates were off by a mean factor of 18.1 in ωB97M-V, 19.8 in PBE0-D3(BJ) and 86.0 in r²SCAN-D4. As free-energy barriers, in ωB97M-V, 8 differences between them of over 0.2 eV (0.68 on average) were 29% off, and 100% had the right sign. So ωB97M-V missed our pass mark (tenfold, with differences under 50% off and 85% right in sign). No transition metal's rate was checked, nor the slowing at low pressure. These rates aren't in the simulation.", "Mo(N(CH3)2)4": {"fastest_at_400_°C": "Mo(N(CH3)2)4 → Mo(N(CH3)2)3(CH3N) + CH3", "log10 of a ceiling on the calculated channels' forward rate per second at 200, 300 and 400 °C": {"ωB97M-V": [-1.0, 2.5, 5.1], "PBE0-D3(BJ)": [0.7, 4.1, 6.2], "r²SCAN-D4": [4.8, 6.6, 6.8], "ωB97M(2)": [0.7, 4.1, 6.2]}}, "CH3OH": {"fastest_at_400_°C": "CH3OH → CH3 + OH", "log10 of a ceiling on the calculated channels' forward rate per second at 200, 300 and 400 °C": {"ωB97M-V": [-27.2, -20.1, -15.0], "PBE0-D3(BJ)": [-26.3, -19.3, -14.4], "r²SCAN-D4": [-24.5, -17.9, -13.2], "ωB97M(2)": [-27.5, -20.3, -15.2], "CCSD(T)": [-26.8, -19.7, -14.8]}}}}, "simulated_growth": {"about": "Simulated every 25 °C. Growth is the metal's atoms a nm² in the last cycle, and counts from 0.15. It's unlimited, as in chemical vapour deposition, if it's over 30 or if a dose of the precursor by itself still deposits over a quarter as much after 200 to 1,900 s of it, on the shared steps, which lack any traps or routes that this cycle's add. That deposit may then still be changing, by tenfold or more. What one reactant deposits otherwise is named at about that share, and etching is a net loss of the metal. Such rates assume an endless supply of gas. Self-limited growth needn't be saturated, since the cycle may clear the residues that stop a reactant by itself. A window is where growth is self-limited, the metal's share of the deposit is within 9 at.% of the film's, the precursor doesn't go on depositing with its residues, and no foreign solid is named. One is named only if it's favoured at the end of every dose (in unlimited growth, of the precursor's), among the elements and the incomplete set of compounds, nearly all binary, that were calculated. The face also has to hold over one atom a nm² of each of its foreign elements, even if only in whole ligands, so a solid may be favoured within a window too. Of several, the one that gains most for each of its atoms is named, though another may be more stable. All four functionals put every checked deposition from a halide, a carbonyl or RuO4 too far uphill, by about half of its enthalpy's mean size, so a lack of growth, or etching, may be false even where they agree.", "doubt": "In the model all sites are alike, and each fragment and top has the best place that was found, so on this face every site can act as the step's edge, and the terraces have no paths of their own. The precursor's carbon has no sink in the model's main runs, so any that stays shuts the face, and limits the growth by assumption. A lack of deposition by the precursor alone, or a window's upper end, is therefore no sign that it's stable. In the other limit, if its carbon can also become graphite with no barrier, which may be too easy, the precursor alone first goes on depositing at 300 °C in rev-vdW-DF2. Only bare C atoms and chains become graphite, so any other fragments can jam the face, and delay that by over 100 K. Near or below the simulated amounts of C*, DFT's layers rebuild the face or react, so their saturation is unsure, and a real face may go on reacting.", "rev-vdW-DF2": {"outcomes": {"50 to 575 °C": "no growth of Mo, with solid C favoured", "600 to 650 °C": "no growth of Mo, with solid MoC favoured"}, "°C": [100, 150, 200, 250, 300, 350, 400], "Mo in a cycle": [0, 0, 0, 0, 0, 0, 0], "Mo from the precursor alone, with no sink for its carbon": [0, 0, 0, 0, 0.0058, 0, 0], "Mo from the precursor alone, if its residues can form solids, and its carbon graphite, with no barrier": [0, 0, 0, 0.085, 0.35, 1.7, 6.3], "C left in broken ligands by its first dose": [8.8, 8.4, 7.7, 7.0, 6.6, 7.2, 8.6], "at_400_°C_where_the_cycles_give_no_growth": {"left_on_each_nm2": {"C2*": 7.5, "O*": 6.9, "C*": 0.49}}}, "r²SCAN+rVV10": {"outcomes": {"50 to 625 °C": "no growth of Mo, with solid C favoured", "650 °C": "no growth of Mo, with solid MoC favoured"}, "°C": [100, 150, 200, 250, 300, 350, 400], "Mo in a cycle": [0, 0, 0, 0, 0, 0, 0], "Mo from the precursor alone, with no sink for its carbon": [0, 0, 0, 0, 0, 0, 0], "Mo from the precursor alone, if its residues can form solids, and its carbon graphite, with no barrier": [0, 0, 0.0085, 0.013, 0.19, 0.8, 3.7], "C left in broken ligands by its first dose": [9.2, 9.1, 8.7, 7.8, 7.3, 6.9, 8.0], "at_400_°C_where_the_cycles_give_no_growth": {"left_on_each_nm2": {"O*": 8.6, "C2*": 8.1, "C*": 0.087}}}, "optB88-vdW": {"outcomes": {"50 to 550 °C": "no growth of Mo, with solid C favoured", "575 to 650 °C": "no growth of Mo, with solid MoC favoured"}, "°C": [100, 150, 200, 250, 300, 350, 400], "Mo in a cycle": [0, 0, 0, 0, 0, 0, 0], "Mo from the precursor alone, with no sink for its carbon": [0, 0, 0, 0, 0.016, 0.0066, 0], "Mo from the precursor alone, if its residues can form solids, and its carbon graphite, with no barrier": [0, 0.0097, 0, 0.044, 0.21, 1.2, 5.7], "C left in broken ligands by its first dose": [8.6, 8.3, 7.6, 6.7, 6.5, 6.7, 8.0], "at_400_°C_where_the_cycles_give_no_growth": {"left_on_each_nm2": {"C2*": 7.2, "O*": 7.0, "C*": 0.38}}}, "RPBE": {"outcomes": {"50 to 175 °C": "no growth of Mo, with solid Mo2C favoured", "200 to 225 °C": "no growth of Mo, with solid C favoured", "250 to 275 °C": "no growth of Mo, with solid Mo2C favoured", "300 °C": "no growth of Mo, with solid C favoured", "325 to 650 °C": "no growth of Mo, with solid Mo2C favoured"}, "°C": [100, 150, 200, 250, 300, 350, 400], "Mo in a cycle": [0, 0, 0, 0, 0, 0, 0], "Mo from the precursor alone, with no sink for its carbon": [0, 0, 0, 0, 0, 0, 0], "Mo from the precursor alone, if its residues can form solids, and its carbon graphite, with no barrier": [0, 0, 0, 0, 0, 0, 0], "C left in broken ligands by its first dose": [5.4, 5.2, 4.9, 4.8, 4.6, 4.5, 4.4], "at_400_°C_where_the_cycles_give_no_growth": {"left_on_each_nm2": {"C*": 5.4, "O*": 5.4, "C2*": 2.2}}}, "rev-vdW-DF2, if every adsorbate crowds every other": {"50 to 100 °C": "no growth of Mo, with solid C favoured; the precursor by itself deposits more if its residues can form Mo2C", "125 °C": "no growth of Mo, with solid C favoured; the precursor by itself deposits more if its residues can form MoC", "150 to 250 °C": "no growth of Mo, with solid C favoured; the precursor by itself deposits more if its residues can form Mo2C", "275 to 325 °C": "no growth of Mo, with solid C favoured; the precursor by itself deposits more if its residues can form MoC", "350 to 650 °C": "no growth of Mo, with solid MoC favoured; the precursor by itself deposits more if its residues can form MoC"}}, "one_simulated_cycle": {"about": "Cycle 100 of rev-vdW-DF2's simulation at 400 °C, on each nm². Only the largest amounts are given.", "doses": [{"dose": "Mo(N(CH3)2)4", "gases_given_off_less_taken_up": {"CO(g)": 0.026}, "left_after_its_purge": {"C2*": 7.4, "O*": 6.9, "C*": 0.5}}, {"dose": "CH3OH", "gases_given_off_less_taken_up": {"H2(g)": 0.53, "CH3OH(g)": -0.45, "HCHO(g)": 0.37, "CO(g)": 0.057}, "left_after_its_purge": {"C2*": 7.5, "O*": 6.9, "C*": 0.49}}]}, "simulated_window_up_to_400_°C": {"rev-vdW-DF2": "none", "r²SCAN+rVV10": "none", "optB88-vdW": "none", "RPBE": "none", "agreement": "No functional has one.", "rev-vdW-DF2, if every adsorbate crowds every other": "none"}}